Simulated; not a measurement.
{"formula": "Tl2Mg2Mo3O12", "space_group": "P2_13", "property": "refractive index and optical absorption", "method": {"name": "r²SCAN by independent particles, moved to HSE06's gap, without excitons, local fields, phonons or spin–orbit coupling", "program": "dft", "known_error": "In our tests on 54 crystals with direct gaps over 1.2 eV, it missed the refractive index measured below the gap by 3% on average, while Abbe numbers were about a quarter too high, and absorption near the edge was often only half the measured."}, "notes": ["If p, d or f levels of Tl form a band edge, spin–orbit coupling mixes them, which can brighten a weak or forbidden transition, though not one that parity forbids.", "The onsets share the error of HSE06's gap. In our tests on 35 oxides of early transition metals to which it gave over 4 eV, HSE06's gap was always wider than the measured one, mostly an edge of absorption, by 1.0 eV on average.", "Coordinates of k are in the reciprocal axes of the conventional cell.", "The remaining notes are on the crystal's structure and ground state.", "In a wide-gap oxide of Ti, V, Nb, Ta, Mo or W, the gap in r²SCAN is typically 0 to 15% below the measured edge of absorption, by our tests.", "With spin–orbit coupling a gap in r²SCAN is usually too narrow, so it needn't be nearer the real one than the gap without."], "caution": "Some of these results are doubtful; see the notes after them.", "structure": {"cell": {"a": 10.764}, "sites": [["Tl", "4a", 0.0806, 0.0806, 0.0806], ["Tl", "4a", 0.3054, 0.3054, 0.3054], ["Mg", "4a", 0.588, 0.588, 0.588], ["Mg", "4a", 0.8637, 0.8637, 0.8637], ["Mo", "12b", 0.0489, 0.7225, 0.1291], ["O", "12b", -0.004, 0.067, 0.3532], ["O", "12b", 0.0215, 0.954, 0.8018], ["O", "12b", 0.0271, 0.7931, 0.2754], ["O", "12b", 0.0753, 0.2047, 0.7309]], "relaxed_in": "r²SCAN", "starting_structure": "a calculated one from the Materials Project"}, "values": {"refractive_index_at_long_wavelengths": 1.97, "electronic_permittivity": 3.87, "refractive_index_at_589_nm": 2.02, "abbe_number": 27, "onset_of_direct_absorption_at_1_per_μm_eV": 5.24, "onset_above_band_gap_eV": 0.01, "onset_of_direct_absorption_at_10_per_μm_eV": 5.4, "direct_absorption_at_589_nm_per_μm": 0, "efficiency_of_an_ideal_solar_cell_0.5_μm_thick_by_direct_absorption_percent": 0.0}, "ground_state": {"method": "r²SCAN", "program": "dft", "energy_above_hull_meV_per_atom": 0, "magnetic_order": "none"}, "notes_on_the_results": {"notes": ["Every transition is moved up by 0.92 eV, which makes the least direct gap 5.24 eV, as in HSE06. That is also its band gap, to within 0.02 eV.", "The transition across r²SCAN's least direct gap, at a point near k = (0.38, 0, 0), is weak: its Kane energy 2|p|²/m is 0.19 eV, as a mean over polarisations. Several states lie at each end, and the Kane energy is summed over those at one end. The first transition at that point whose mean Kane energy is 1 eV or more lies 0.36 eV higher.", "Up to 12 eV, the mean ε₂, smoothed by 0.1 eV, has peaks of 7.5 at 6.1 eV and 5.8 at 8.7 eV.", "Spin–orbit coupling, which is left out, narrows the least direct gap by 0.27 eV, and may move the onsets by as much.", "The remaining notes are on the crystal's structure and ground state.", "The ground state's band edges weren't searched for again with spin–orbit coupling, so its gap with that may be too wide."]}, "run_times": {"this_property": ["HSE06 single point with band energies (76 atoms, 4 k-points, bands at 5 k-points): 2.4 min on 32 vCPUs (Intel Xeon).", "r²SCAN single point with independent-particle optics (76 atoms, 3×3×3 k-mesh, 632 bands, k·p interpolation between the k-points): 2.3 min on 16 vCPUs (Intel Xeon).", "r²SCAN single point with independent-particle optics (76 atoms, 3×3×3 k-mesh, 1 k-point for the optics, 199 empty bands): 2.5 min on 16 vCPUs (Intel Xeon).", "Together these used 2.6 vCPU-hours."]}}